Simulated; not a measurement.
{"formula": "Mg3Rh", "space_group": "P6_3cm", "property": "Bader charges", "method": {"name": "r²SCAN, with Bader's analysis of the density", "program": "our DFT code", "known_error": "In our tests on over 100 crystals, our DFT code's and VASP's mean charges of an element differed by 0.01 e in the median, and by about 0.3 e at most, in perchlorates, where our DFT code's match a calculation with all the electrons."}, "notes": ["A Bader charge is not an oxidation state: in a salt it's usually smaller, and in an alloy it also counts how the atoms share the space.", "Our own script averages the atoms' charges, and gives any maximum of the density on a bond between two like atoms of a non-metal or metalloid to those atoms.", "Electrons between the atoms, as in an electride, count as an atom's unless the density has a maximum there."], "values": {"mean_charges_e": {"Mg": 1.44, "Rh": -4.32}, "mean_basin_volumes_Å3": {"Mg": 7.4, "Rh": 51.5}}, "structure": {"cell": {"a": 7.902, "c": 8.185}, "sites": [["Mg", "2a", 0, 0, 0], ["Mg", "4b", "1/3", "2/3", 0.1147], ["Mg", "6c", 0.2845, 0, 0.2392], ["Mg", "6c", 0.3743, 0, 0.8978], ["Rh", "6c", 0.3277, 0, 0.5694]], "relaxed_in": "r²SCAN", "starting_structure": "a measured one from the Crystallography Open Database"}, "ground_state": {"method": "r²SCAN", "program": "our DFT code", "energy_above_hull_meV_per_atom": 4, "magnetic_order": "none"}, "run_times": {"this_property": ["Our DFT code, r²SCAN single point with Bader charges (24 atoms, 294 k-points): 31 s on 16 vCPUs (AMD EPYC)."]}}